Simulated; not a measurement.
{"formula": "CrNiRh2", "space_group": "I4/mmm", "property": "orbital make-up of the electronic states", "method": {"name": "r²SCAN, with Löwdin's projections of the states", "program": "our DFT code", "known_error": "In our tests on 61 crystals, our DFT code and VASP agreed within 0.05 eV on a centre and 1 point on a share nine times in ten, but another choice of orbitals often changes a share by 10 to 60% of itself, and typically moves a centre by 0.1 eV, or by 0.3 for an early metal's d and 0.7 for a metal's p."}, "notes": ["Our DFT code projects the states on free atoms' orbitals, made orthogonal by Löwdin's method, and our own script averages over energy, so counts and shares are approximate.", "A shell's centre is the mean energy of the middle 80% of its filled states, over all its element's atoms, and its marks are the means around their 10% and 90% points. Its count includes its share of the bonds, so a formally empty shell has one too.", "Energies are from the Fermi level, and states are counted down to −12 eV, or −17 for Cr 3d. A shell may have gaps between its marks, so its centre is a mean and needn't be a level. Weight in a distant band can pull a mark far out, and the centre too.", "Densities of states are of both spins, and are converged to about 5%, except beside narrow peaks and in dips. Those at the Fermi level are averaged over about 0.1 eV, so beside a steep edge they take in its tail.", "The rest of the states lies in shells that aren't named, such as most elements' outer s, or in no orbital, as between the atoms. Most metals' empty p shells aren't projected on, so their neighbours' counts and shares take in part of that weight.", "The remaining notes are on the crystal's structure and ground state.", "r²SCAN puts the magnetic metals Cr, Fe and Co too low in energy beside many of their compounds, so one that has been made can seem unstable, most of all where that element is among its competing phases.", "r²SCAN can give a metal moments that are too large, or that the real one lacks, and can choose the wrong order."], "caution": "The crystal's structure or ground state is in some doubt; see the notes after the results.", "values": {"filled_shells": {"Cr 3d": {"electrons_per_atom": 4.9, "centre_eV": -2.17, "lower_mark_eV": -4.7, "upper_mark_eV": -0.4}, "Ni 3d": {"electrons_per_atom": 8.7, "centre_eV": -2.08, "lower_mark_eV": -4.2, "upper_mark_eV": -0.6}, "Rh 4d": {"electrons_per_atom": 8.3, "centre_eV": -2.91, "lower_mark_eV": -5.0, "upper_mark_eV": -0.6}}, "states_at_the_fermi_level_per_eV_per_atom": 1.06, "mean_states_per_eV_per_atom_in_ranges_from_the_fermi_level": {"−1.5 to 0 eV": 1.61, "−0.3 to 0 eV": 1.33, "0 to 0.3 eV": 0.95, "0 to 1.5 eV": 0.77}, "shares_at_the_fermi_level_percent": {"Rh 4d": 42, "Ni 3d": 25, "Cr 3d": 24, "the rest": 9}, "states_at_the_fermi_level_per_eV_per_atom_of_its_element": {"Cr 3d": 1.02, "Ni 3d": 1.08, "Rh 4d": 0.88}}, "structure": {"cell": {"a": 3.772, "c": 7.216}, "sites": [["Cr", "2a", 0, 0, 0], ["Ni", "2b", 0, 0, 0.5], ["Rh", "4d", 0, 0.5, 0.25]], "relaxed_in": "r²SCAN", "starting_structure": "a calculated one from the Alexandria database"}, "ground_state": {"method": "r²SCAN", "program": "our DFT code", "energy_above_hull_meV_per_atom": 59, "magnetic_order": "antiferromagnetic", "kind_of_order_is_decided_in_this_method": false}, "notes_on_the_results": {"notes": ["Within 1.5 eV of the Fermi level the density of states, per eV and atom and averaged over about 0.1 eV, is highest (1.85) at −1.05 eV. Within 1.5 eV of the Fermi level it is lowest (0.42) at +1.40 eV.", "The remaining notes are on the crystal's structure and ground state.", "The magnetic order is undecided, since the lowest states are too close to rank with confidence."]}, "run_times": {"this_property": ["Our DFT code, r²SCAN single point with density of states (8 atoms, 448 k-points, 2,925-point k-mesh for the density of states, spin-polarised): 41 s on 16 vCPUs (Intel Xeon)."]}}